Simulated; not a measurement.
{"formula": "BaZr(BO3)2", "space_group": "R-3", "property": "point defect", "of": {"defect": "La on Ba's site"}, "method": {"name": "r²SCAN supercell at one k-point, searched from several starting structures in PBEsol, relaxed in VASP, given its energies by single points in our DFT code, corrected for its size, and set against HSE06's band edges", "program": "VASP 6.6.1 for the supercells' structures, with our DFT code for their energies, our DFT code for the band edges and the permittivity, and pydefect 0.10.1 for the correction", "known_error": "Twenty donors' levels were 0.15 eV from measured ones on average, but the seven deeper than 0.1 eV were 0.4 off and the worst 1.4; formation energies were 0.5 eV off for Schottky and Frenkel pairs, nearly all in halides, and a like calculation of neutral oxygen vacancies was 0.8 eV off. All those tests but the oxygen vacancies' had VASP's energies for the supercells, and not our DFT code's. The cells weren't relaxed again in our DFT code, which would usually change the energies only slightly."}, "notes": ["Charges from +1 to −3 were calculated, in a supercell of 60 atoms whose images lie 9.7 Å apart. There, at one mean-value k-point, away from Γ, VASP relaxed 20 defect structures with PBEsol, and then, with r²SCAN, the best at each charge that the defect held. A relaxation stops, often at its first step in the second functional, once it is predicted to gain under 4 meV more in the first or 8 meV in the second, and that gain is counted. One that runs out of steps may have up to 50 meV left. The size correction (after Kumagai and Oba) uses a static permittivity of 13.1 to 14.2 by axis.", "The remaining notes are on the crystal's structure and ground state.", "The gap in r²SCAN is typically 20 to 30% too narrow, by our tests."], "caution": "Some of these results are doubtful; see the notes after them.", "values": {"host_band_gap_eV": 6.05, "stable_charges": [1, 0], "further_charges_may_be_stable": true, "transition_levels": [{"charges": "+1/0", "above_valence_band_eV": null, "below_conduction_band_eV": null}], "formation_energy_with_fermi_level_at_valence_band_top_eV": {"+1": -3.1, "0": null, "-3": 19.49}, "formation_energy_with_fermi_level_in_mid_gap_eV": -0.07, "growth_for_these_energies": {"favours_the_defect": "most", "chemical_potentials_from_elements_at_0_K_eV": {"La": -3.79, "Ba": -3.18}, "in_equilibrium_with": ["solid ZrO₂ from the Materials Project", "solid ZrB₂ from the Materials Project", "solid BaB₄O₇ from the Materials Project", "solid LaBO₃ from the Materials Project"]}, "unpaired_electrons": {"+1": 0, "0": 1}}, "structure": {"cell": {"a": 5.182, "c": 16.957}, "sites": [["Ba", "3a", 0, 0, 0], ["Zr", "3b", 0, 0, 0.5], ["B", "6c", 0, 0, 0.2384], ["O", "18f", 0.0345, 0.4619, 0.9066]], "relaxed_in": "r²SCAN", "starting_structure": "a calculated one from the Alexandria database"}, "ground_state": {"method": "r²SCAN", "program": "our DFT code", "energy_above_hull_meV_per_atom": 0, "magnetic_order": "none"}, "notes_on_the_results": {"notes": ["Aligned by the mean electrostatic potential, HSE06's valence-band top lies 0.81 eV below r²SCAN's, and its conduction-band bottom 0.36 eV above r²SCAN's, whose gap is 4.88 eV with the supercell's settings. Unless it is said below, a deep level stays put while those edges move, so its depth changes by that edge's shift.", "The formation energies and levels are from single points in our DFT code with r²SCAN, at the same k-point, on the structures that VASP relaxed: the perfect cell's and the defect's at charges of +1, 0, −1, −2 and −3, and also as the trapped electron distorts it. The elements' energies are our DFT code's too, as the chemical potentials are. The structures, the spins, the orbitals that decide which states count and the relaxation that follows a capture are VASP's. So are r²SCAN's own gap and band edges above.", "It isn't known whether the defect can turn negative.", "At a charge of +1, it has 12 O at 2.55 to 3.37 Å and 6 B at 3.32 to 3.35 Å, where Ba had 12 O at 2.80 to 3.29 Å and 6 B at 3.40 Å. At a charge of 0 the defect has the localised electron. 100% of its orbital is on one La. The La's 12 bonds to O, of 2.55 to 3.37 Å, change by between −0.06 and +0.24 Å.", "At a charge of −3 it or the atoms near it can rearrange, but the best such structure that was found misses being stable by 0.56 eV where it comes nearest: it has 8 O at 2.43 to 3.01 Å and 4 B at 2.69 to 3.60 Å, where Ba had 12 O at 2.80 to 3.29 Å and 6 B at 3.40 Å (of which 2 B are now 3.64 to 4.08 Å away and 4 O are now 3.46 to 3.98 Å away), and lies 0.7 Å off the site.", "The following capture's numbers are only for information, and aren't settled, since the energy of one of its two charges isn't. At a charge of 0 the defect can capture a hole from the valence-band top, which frees 3.87 eV. The atoms then move, by 3.2 amu^½ Å in mass-weighted distance, and give 1.16 eV to phonons, so the emission peaks at 2.71 eV. Of that relaxation, 0.50 eV is the correction for the cell's size, mostly for the ions' polarisation beyond it. The motion and its forces are only those within the cell. By the forces that set off that motion, the phonons' mean energy is 55 meV, and so the Huang–Rhys factor is 21. That makes the band 0.60 eV wide at half its height in the cold, and 0.67 eV at 300 K. The two states' parabolas cross 1.6 eV up, which is the classical barrier to capture without light. Any error in HSE06's gap passes into these energies.", "At a charge of −3 at least one starting structure didn't settle, or rearranged the whole cell, and is left out. Where La has a partly filled d or f shell, its levels are less sure, since r²SCAN misplaces such a shell.", "These further numbers aren't settled. A state at a charge of −2 isn't counted, since this method can't put a further, loosely held electron on the same footing as the trapped first one. If it is counted, then by r²SCAN's own states, at +1, 0, −1, −2 and −3, without the trapped one, (0/−2) lies 0.37 eV below the conduction-band bottom, and (−2/−3) lies 0.28 eV below the conduction-band bottom. A carrier in a wide orbital is counted from its band edge there, and moves with it from r²SCAN to HSE06. The energy of so spread an electron depends on the cell. At its one k-point, the perfect crystal's lowest empty level lies 0.08 eV above the conduction-band bottom.", "At a charge of 0 the electron settles on La, whose empty 4f levels r²SCAN puts too low, so that charge's energy and levels aren't settled.", "These numbers aren't settled, and are only for information. With the Fermi level at the valence-band top, the formation energy came out at 0.77 eV at a charge of 0. A localised carrier's energy is from an orbital of the distorted cell without it, and moves with its band edge from r²SCAN to HSE06. Counted from the valence-band top, the runs put the level (+1/0) at 3.87 eV.", "With the Fermi level at the valence-band top, the formation energy is 8.18 eV at a charge of −1. By these runs that charge is never stable, and in a larger cell the defect may not keep it.", "O₂ is taken as no richer than at 1000 K and 1 bar, and all else is at 0 K. With the Fermi level less than 3.10 eV above the valence-band top its energy is below zero, so it would form until it had pushed the Fermi level back.", "Only the nearest neighbours are listed, so longer bonds may be left out. HSE06 often makes so wide a gap too narrow, by a few tenths of an eV or, in the widest, by over 2 eV, so levels may lie further from one edge or both than is given, and one just inside the true gap may be missed. The edges' error also passes into the formation energies of charged states, and of those with a shallow or localised carrier.", "Another form of this crystal is 1 meV per atom lower, so this one may be unstable to a distortion that this supercell can't hold.", "Since r²SCAN puts La's 4f levels too low, the charge of 0 may not be stable at all."]}, "run_times": {"this_property": ["Our DFT code, r²SCAN single point (10 atoms, 81 k-points): 5 s on 4 vCPUs (Intel Xeon).", "Our DFT code, HSE06 single point with band energies (10 atoms, 50 k-points, bands at 1 k-point): 13 s on 16 vCPUs (Intel Xeon).", "Our DFT code, r²SCAN single point with band energies (10 atoms, 196 k-points, bands at 4 k-points): 8 s on 4 vCPUs (Intel Xeon).", "Our DFT code, r²SCAN DFPT Γ-point phonons, permittivity and Born charges with their ground state (10 atoms, 81 k-points, further k-points of its own for the field's response): 11 s on 16 vCPUs (AMD EPYC).", "pydefect, finite-size charge corrections, 28 runs: 1 to 4 s each on 4 vCPUs (AMD EPYC), summing to 70 s.", "Our DFT code, r²SCAN single point, 7 runs (60 atoms, 1 k-point): from 11 s (charged cell) to 2.2 min (spin-polarised) on 4 vCPUs (Intel Xeon), summing to 6.7 min.", "Our DFT code, r²SCAN single point with band energies (10 atoms, 196 k-points, bands at 16 k-points): 7 s on 4 vCPUs (Intel Xeon).", "Its runs, timed or not, include those on the perfect crystal, and any on an element, but not those behind its hull of competing phases."]}}